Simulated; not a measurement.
{"formula": "Rb2Mn3S4", "space_group": "Ibam", "property": "altermagnetism and spin splitting", "method": {"name": "r²SCAN+rVV10", "program": "dft", "known_error": "Its classing of a given order agreed with a second analysis for all 137 antiferromagnets in our tests, so it is as sure as the calculated order and structure."}, "notes": ["These values belong to the calculated collinear order, which may well not be the real one, and another order would have others.", "The remaining notes are on the crystal's structure and ground state.", "Without a U, the gap in r²SCAN+rVV10 of a compound with moments on an open d shell can be several times too narrow.", "r²SCAN+rVV10 can choose the wrong magnetic order, or give one to a crystal that really has none."], "caution": "The crystal's structure or ground state is in some doubt; see the notes after the results.", "structure": {"cell": {"a": 5.724, "b": 11.17, "c": 13.526}, "sites": [["Rb", "8j", 0.2331, 0.3797, 0], ["Mn", "4a", 0, 0, 0.25], ["Mn", "8g", 0, 0.2626, 0.25], ["S", "16k", 0.2268, 0.1325, 0.1485]], "relaxed_in": "r²SCAN+rVV10", "starting_structure": "a calculated one from the Materials Project"}, "values": {"is_altermagnet": false, "largest_spin_moment_within_a_sphere_μB": 4.07}, "ground_state": {"method": "r²SCAN+rVV10", "program": "dft", "energy_above_hull_meV_per_atom": 0, "magnetic_order": "antiferromagnetic"}, "notes_on_the_results": {"notes": ["In the calculated order, spins are opposed in all of the Mn2–Mn2 pairs at 2.88 Å and in all of the Mn1–Mn2 pairs at 2.93 Å. An element's sites are numbered as they come in the structure. The real crystal's pattern can be another.", "It isn't an altermagnet, since an inversion takes one spin's atoms to the other's, which makes the two spins' bands the same at every k-point. None of the orders that were searched is one.", "The remaining notes are on the crystal's structure and ground state.", "Only estimates put some other structures of this formula higher, so one may still be lower. They rest partly on a stored DFT result in the DFT code's r²SCAN, shifted by a fit to the scale of the DFT code's r²SCAN+rVV10, and partly on a structure that a learned potential relaxed, and DFT didn't."]}}